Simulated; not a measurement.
{"formula": "Pb2ZnO2I2", "space_group": "C2/m", "property": "spin–orbit splittings at the band edges", "method": {"name": "r²SCAN with spin–orbit coupling", "program": "dft", "known_error": "In our tests on 11 semiconductors with no atom heavier than tellurium, r²SCAN's split-off energies were typically 5% under the measured ones (in Carrier and Wei, arXiv:cond-mat/0403409), while its gaps are usually too narrow, and its spin splittings have had only one test against measurement (Sakano et al., arXiv:1205.3005)."}, "notes": ["The bands, and so the gap, were made self-consistent with spin–orbit coupling, with no atom moved.", "The crystal has an inversion, which with time reversal keeps every level twofold, so no band's spins are split.", "Coordinates of k are in the reciprocal axes of the conventional cell.", "The remaining notes are on the crystal's structure and ground state.", "The gap in r²SCAN+rVV10 is typically 20 to 30% too narrow, by our tests.", "With spin–orbit coupling a gap in r²SCAN+rVV10 is usually too narrow, so it needn't be nearer the real one than the gap without."], "values": {"r²SCAN_gap_without_the_coupling_eV": 2.61, "r²SCAN_gap_with_the_coupling_eV": 2.3, "valence_top_at": "zone-boundary point k = (1, 0, 0)", "conduction_bottom_at": "near k = (0, 0.35, 0)", "valence_spin_splitting_meV": 0, "valence_spin_splitting_coefficient_α_eV_Å": 0, "conduction_spin_splitting_meV": 0, "conduction_spin_splitting_coefficient_α_eV_Å": 0}, "structure": {"cell": {"a": 11.802, "b": 4.025, "c": 8.26, "beta": 121.63}, "sites": [["Pb", "4i", 0.196, 0, 0.786], ["Zn", "2a", 0, 0, 0], ["O", "4i", 0.1768, 0, 0.055], ["I", "4i", 0.4316, 0, 0.68]], "relaxed_in": "r²SCAN+rVV10", "starting_structure": "a calculated one from the Alexandria database"}, "ground_state": {"method": "r²SCAN+rVV10", "program": "dft", "energy_above_hull_meV_per_atom": 52, "magnetic_order": "none"}, "notes_on_the_results": {"notes": ["Without the coupling, neither edge is a threefold level that lies clear of the other bands, so no split-off energy is given."]}, "run_times": {"this_property": ["r²SCAN single point, 2 runs (7 atoms): 7 s (60 k-points) and 26 s (240 k-points) on 4 vCPUs (Intel Xeon).", "r²SCAN single point with band energies, 3 runs (7 atoms, 60 k-points): from 7 s (bands at 22 k-points) to 19 s (bands at 70 k-points) on 4 vCPUs (Intel Xeon), summing to 45 s.", "r²SCAN+SOC single point with band energies (7 atoms, 60 k-points, with a search for the band edges over many further k-points): 11 s on 16 vCPUs (Intel Xeon).", "Together these used 8.1 vCPU-minutes."]}}